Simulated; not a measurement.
{"formula": "HoRhZn", "space_group": "Pnma", "property": "orbital make-up of the electronic states", "method": {"name": "r²SCAN, with Löwdin's projections of the states", "program": "our DFT code", "known_error": "In our tests on 61 crystals, our DFT code and VASP agreed within 0.05 eV on a centre and 1 point on a share nine times in ten, but another choice of orbitals often changes a share by 10 to 60% of itself, and typically moves a centre by 0.1 eV, or by 0.3 for an early metal's d and 0.7 for a metal's p."}, "notes": ["Our DFT code projects the states on free atoms' orbitals, made orthogonal by Löwdin's method, and our own script averages over energy, so counts and shares are approximate.", "A shell's centre is the mean energy of the middle 80% of its filled states, over all its element's atoms, and its marks are the means around their 10% and 90% points. Its count includes its share of the bonds, so a formally empty shell has one too.", "In our tests against measurement (in arXiv:1505.05245 and arXiv:2007.11150), r²SCAN put the d states of Zn and Cd 1.6 to 3.2 eV too high.", "Energies are from the Fermi level, and states are counted down to −12 eV, or −17 for Ho 5d and Zn 3d. A shell may have gaps between its marks, so its centre is a mean and needn't be a level. Weight in a distant band can pull a mark far out, and the centre too.", "Densities of states are of both spins, and are converged to about 5%, except beside narrow peaks and in dips. Those at the Fermi level are averaged over about 0.1 eV, so beside a steep edge they take in its tail.", "The rest of the states lies in shells that aren't named, such as most elements' outer s, or in no orbital, as between the atoms. Most metals' empty p shells aren't projected on, so their neighbours' counts and shares take in part of that weight.", "The d shell of Ho is wide enough to take in part of the neighbours' states, so its weight in the filled states and at the Fermi level can be too high.", "The remaining notes are on the crystal's structure and ground state.", "Ho is calculated as trivalent, with its 4f electrons held in the core, so their moment and levels are left out. Its PAW file is pslibrary's, regenerated with an added f projector that was set by agreement with VASP."], "structure": {"cell": {"a": 6.869, "b": 3.984, "c": 8.011}, "sites": [["Ho", "4c", 0.0397, 0.25, 0.1843], ["Rh", "4c", 0.2548, 0.25, 0.8766], ["Zn", "4c", 0.1357, 0.25, 0.5633]], "relaxed_in": "r²SCAN", "starting_structure": "a calculated one from the Materials Project"}, "values": {"filled_shells": {"Ho 5d": {"electrons_per_atom": 2.2, "centre_eV": -2.56, "lower_mark_eV": -5.3, "upper_mark_eV": -0.6}, "Rh 4d": {"electrons_per_atom": 8.6, "centre_eV": -2.43, "lower_mark_eV": -3.8, "upper_mark_eV": -1.4}, "Zn 3d": {"electrons_per_atom": 9.9, "centre_eV": -7.28, "lower_mark_eV": -7.5, "upper_mark_eV": -7.1}}, "states_at_the_fermi_level_per_eV_per_atom": 0.44, "mean_states_per_eV_per_atom_in_ranges_from_the_fermi_level": {"−1.5 to 0 eV": 0.44, "−0.3 to 0 eV": 0.42, "0 to 0.3 eV": 0.49, "0 to 1.5 eV": 0.53}, "shares_at_the_fermi_level_percent": {"Ho 5d": 41, "Rh 4d": 22, "Zn 3d": 1, "the rest": 37}, "states_at_the_fermi_level_per_eV_per_atom_of_its_element": {"Ho 5d": 0.54, "Rh 4d": 0.29, "Zn 3d": 0.008}}, "ground_state": {"method": "r²SCAN", "program": "our DFT code", "energy_above_hull_meV_per_atom": 0, "magnetic_order_without_4f_moments": "none"}, "notes_on_the_results": {"notes": ["Within 1.5 eV of the Fermi level the density of states, per eV and atom and averaged over about 0.1 eV, is highest (0.86) at the upper end of that range. Within 1.5 eV of the Fermi level it is lowest (0.28) at −0.75 eV."]}, "run_times": {"this_property": ["Our DFT code, r²SCAN single point with density of states (12 atoms, 225 k-points, 1,360-point k-mesh for the density of states): 34 s on 16 vCPUs (AMD EPYC)."]}}